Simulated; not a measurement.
{"formula": "Cs2CoMnSe4", "space_group": "C2/c", "property": "magnetic ordering temperature, exchange couplings and magnons", "method": {"name": "r²SCAN linear response, with a classical Monte Carlo", "program": "The DFT code and UppASD 6.0.2", "known_error": "On insulators it came within a fifth of the measured ordering temperature for 10 of 16 in our first test, but within a quarter for only 3 of 11 in a second, where it gave 0.5 to 5 times the measured one."}, "notes": ["These values belong to the calculated collinear order, which may well not be the real one, and another order would have others.", "The spins are turned slightly, with all the electrons free to relax, and the energy is mapped on E = −Σ J e·e over pairs of unit vectors, so a positive J favours parallel spins.", "The response is on a k-mesh of 54 points, with 332 empty bands and a smearing of 0.05 eV.", "The model leaves out anisotropy, which can hold a collinear order against a small gain.", "The Curie–Weiss temperature is much rougher than an ordering temperature, and can have the wrong sign where couplings compete.", "A coupling's neighbours are the number of such pairs that an atom of its first site has, on average.", "With the same couplings, quantum spins S would have mean-field and Curie–Weiss temperatures (S + 1)/S times as large as these classical ones.", "For Cr, Mn, Fe and Ni, r²SCAN's couplings are about 1.1 to 1.7 times too strong (judging by Alaei et al., arXiv:2504.15764). Classical spins order too low, which partly hides that in the temperature.", "An element's sites are numbered as they come in the structure.", "The remaining notes are on the crystal's structure and ground state.", "r²SCAN's large moments can open a gap in a chalcogenide or pnictide of Fe, Co or Ni that is really a metal, as FeSe is, though a real gap may also be over twice as wide.", "r²SCAN+rVV10 can choose the wrong magnetic order, or give one to a crystal that really has none."], "caution": "Some of these results are doubtful; see the notes after them.", "structure": {"cell": {"a": 5.569, "b": 14.784, "c": 11.807, "beta": 92.09}, "sites": [["Cs", "8f", 0.2394, 0.1452, 0.1068], ["Co", "4e", 0, 0.9016, 0.25], ["Mn", "4e", 0, 0.4008, 0.25], ["Se", "8f", 0.2335, 0.189, 0.6347], ["Se", "8f", 0.2479, 0.4938, 0.1392]], "relaxed_in": "r²SCAN+rVV10", "starting_structure": "a calculated one from the Alexandria database"}, "values": {"neel_temperature_K": null, "mean_field_temperature_K": null, "curie_weiss_temperature_K": -2390, "model_keeps_the_order": false, "magnon_bandwidth_meV": null, "mean_spins_with_what_they_induce_μB": {"Co": 3.49, "Mn": 3.54}, "chief_couplings": [{"pair": "Co–Mn", "distance_Å": 2.78, "neighbours": 2, "spins": "opposed", "J_meV": -277.8}, {"pair": "Co–Mn", "distance_Å": 7.4, "neighbours": 1, "spins": "parallel", "J_meV": -1.9}, {"pair": "Co–Mn", "distance_Å": 7.4, "neighbours": 2, "spins": "opposed", "J_meV": 1.3}, {"pair": "Co–Co", "distance_Å": 5.57, "neighbours": 2, "spins": "parallel", "J_meV": -20.1}, {"pair": "Co–Co", "distance_Å": 7.99, "neighbours": 2, "spins": "parallel", "J_meV": -7.2}, {"pair": "Mn–Mn", "distance_Å": 5.57, "neighbours": 2, "spins": "parallel", "J_meV": -31.3}]}, "ground_state": {"method": "r²SCAN+rVV10", "program": "dft", "energy_above_hull_meV_per_atom": 20, "magnetic_order": "antiferromagnetic"}, "notes_on_the_results": {"notes": ["With all its spins parallel, the crystal lies 237 meV per spin above this order in r²SCAN+rVV10, which is far less than in the model. So its spins don't follow the model, and none of these values can be relied on.", "In this calculation it is an insulator, with a gap of 0.31 eV. That is judged on a k-mesh, between whose points so narrow a gap may close. The moments on Se2 (0.16 μB) and Se1 (0.16 μB) count as induced, and not as spins.", "All of one atom's couplings add up to: Co +514, Mn +499 meV. In such a sum each counts as positive where it favours this order. The model fades them out between 7 and 14 Å, and each sum is of the faded ones, though the chief couplings are given whole. In the model, parallel spins lie 562 meV per spin above this order, with the structure held.", "Cooled in UppASD, the model ends in another collinear order, 8.1 meV per spin below this order. That gain is 3.1% of the cooled state's energy. In that state the Mn–Mn pairs at 7.83 Å that are parallel in this order have a mean cosine of −1.00, and the Co–Co pairs at 7.99 Å that are parallel in this order have a mean cosine of −1.00.", "In a classical Monte Carlo (UppASD) the cooled state orders at 394 K, against 2020 K in mean field. Since that state isn't the collinear order that was calculated, neither of its temperatures is given as a value.", "The remaining notes are on the crystal's structure and ground state.", "The crystal's relaxation began in space group Fddd with 16 atoms in the primitive cell, and didn't keep that symmetry."]}, "run_times": {"this_property": ["r²SCAN single point (32 atoms, 20 k-points, spin-polarised, light settings): 23 s on 16 vCPUs (Intel Xeon).", "r²SCAN single point with exchange couplings (32 atoms, 54 k-points, spin-polarised): 38 min on 32 vCPUs (Intel Xeon).", "UppASD, classical Heisenberg Monte Carlo temperature scan with the model's ground state (8 spins and 376 couplings per cell, supercells of some thousands of spins): 80 s on 16 vCPUs (AMD EPYC).", "Together these used 21 vCPU-hours."]}}